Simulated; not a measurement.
{"formula": "CaNi6Ga6", "space_group": "Immm", "property": "plasma frequency and Fermi velocity", "method": {"name": "r²SCAN", "program": "The DFT code and BoltzTraP2 26.3.1", "known_error": "In our tests on 28 metals, its plasma frequencies missed the measured ones by 13% in the median and were mostly too high, most of all in the magnets Fe and FeSn, at 1.7 and 2.6 times the measured."}, "notes": ["BoltzTraP2 interpolated the bands from 4508 irreducible k-points. The sums over the Fermi surface are at 300 K, without spin–orbit coupling. The plasma frequency is Drude's, unscreened. All electrons are taken to have one mean free path λ, which isn't calculated. Correlations that make electrons heavier are left out."], "structure": {"cell": {"a": 4.972, "b": 8.172, "c": 8.588}, "sites": [["Ca", "2a", 0, 0, 0], ["Ni", "4h", 0, 0.2595, 0.5], ["Ni", "8k", 0.25, 0.25, 0.25], ["Ga", "4g", 0, 0.341, 0], ["Ga", "4i", 0, 0, 0.3449], ["Ga", "4j", 0.5, 0, 0.1851]], "relaxed_in": "r²SCAN", "starting_structure": "a calculated one from the Alexandria database"}, "values": {"plasma_frequency_eV": 3.87, "rms_fermi_velocity_1e5_m_per_s": 3.89, "resistivity_times_mean_free_path_1e-16_ohm_m2": 14.5, "lowest_plasma_frequency_eV": 2.57, "highest_plasma_frequency_eV": 5.35, "resistivity_times_mean_free_path_along_best_axis_1e-16_ohm_m2": 8.65, "resistivity_times_mean_free_path_along_worst_axis_1e-16_ohm_m2": 26.5}, "ground_state": {"method": "r²SCAN", "program": "dft", "energy_above_hull_meV_per_atom": 22, "magnetic_order": "none"}, "notes_on_the_results": {"notes": ["The plasma frequency is 5.35 eV along b, 3.10 along a and 2.57 along c, with a root mean square of 3.87. On their own k-mesh, these sums have 0.51 states per eV and atom at the Fermi level.", "The resistivity times λ is 8.65 × 10⁻¹⁶ Ω m² along b, 18.5 along a and 26.5 along c, with a harmonic mean of 14.5."]}, "run_times": {"this_property": ["r²SCAN single point with band energies, 14 runs (13 atoms, 256 k-points): from 12 s (bands at 89 k-points) to 34 s (bands at 901 k-points) on 16 vCPUs (AMD EPYC), summing to 5.9 min.", "BoltzTraP2, band interpolation and Boltzmann transport, 4 runs (13 atoms, 6 bands): from 4 s (89 irreducible k-points) to 15 s (1,408 irreducible k-points) on 4 vCPUs (AMD EPYC), summing to 29 s.", "BoltzTraP2, band interpolation and Boltzmann transport (13 atoms, 6 bands, 4,508 irreducible k-points): 82 s on 32 vCPUs (AMD EPYC).", "Together these used 2.3 vCPU-hours."]}}